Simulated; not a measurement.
{"formula": "CaMoF5", "space_group": "C2/c", "property": "lattice thermal conductivity", "of": {"temperature_K": 300}, "method": {"name": "the phonons' Boltzmann equation with three-phonon, four-phonon and isotope scattering but none by spins, and wave-like tunnelling between branches, on forces from r²SCAN+U", "program": "The DFT code, phono3py 4.13 and FourPhonon 1.3, with our own scripts for the force constants", "known_error": "In our tests near 300 K, some in PBEsol, crystals that were too anharmonic for this method or had imaginary modes came out at 0.3 to 4 times the measured value."}, "notes": ["The crystal is taken as perfectly ordered, and any mixing of its elements on one kind of site, as in a solid solution, would usually lower the conductivity, and greatly if their masses differ widely.", "The forces are those of the ferromagnetic state that was calculated, at 0 K. Heat that the spins carry is left out, and so is their scattering of phonons. That scattering would lower the lattice's part, above all where the spins are disordered. In our test at 300 K, MnF₂, MnO and MnTe, and NiO and Fe₂O₃ with a U, came out at 0.7 to 1.4 times their measured conductivities, but Cr₂O₃ at 3.4 times.", "An element's sites are numbered in the order in which the structure lists them.", "Wavevectors q are in the reciprocal axes of the conventional cell.", "The remaining notes are on the crystal's structure and ground state.", "The gap in r²SCAN+U may be too narrow, but a U on Mo or W can also open a gap in a crystal that is really a metal.", "r²SCAN+U can choose the wrong magnetic order, or give one to a crystal that really has none."], "caution": "Some of these results are doubtful; see the notes after them.", "structure": {"cell": {"a": 9.272, "b": 6.746, "c": 7.821, "beta": 114.61}, "sites": [["Ca", "4e", 0, 0.4625, 0.25], ["Mo", "4a", 0, 0, 0], ["F", "4e", 0, 0.1056, 0.25], ["F", "8f", 0.0108, 0.3035, 0.9684], ["F", "8f", 0.2399, 0.0263, 0.6253]], "relaxed_in": "r²SCAN+U (U = 2.7 eV on Mo)", "starting_structure": "a calculated one from the Alexandria database"}, "values": {"conductivity_W_per_m_K": null}, "ground_state": {"method": "r²SCAN+U", "program": "dft", "energy_above_hull_meV_per_atom": 32, "magnetic_order": "ferromagnetic", "kind_of_order_is_decided_in_this_method": false}, "notes_on_the_results": {"notes": ["The conductivity isn't settled, since at 300 K the calculated widths of its phonons are on average 8.5% of their frequencies, and we trust this perturbation theory only up to 8%. Without four-phonon scattering, whose calculated rates are unsure once they are so high, the mean width would be 4.2%. The fitted force constants give no imaginary phonon.", "The solution itself came to 1.78 W/(m K), as a mean over directions. That and the figures below may be far off, and count as no values. In our tests, crystals that were too anharmonic mostly came out at 0.4 to 0.9 times their measured conductivities, but CuI at 4 times. The force constants were fitted to the forces in 100 randomly displaced supercells, with Born charges found by perturbation theory with PBEsol+U, on the crystal as relaxed in that, with a U of 4.38 eV on Mo.", "By direction, the solution came to 2.31 W/(m K) along a, 1.22 along b and 1.70 along c, and its principal values are 1.22, 1.70 and 2.44. The lowest lies along b.", "The heat capacity is 2.23 MJ/(m³ K). In displacements as large as classical thermal motion's, the cubic forces are 20% of the harmonic ones. The strongest bonds set that figure, which says little of a loosely held atom. Over all the modes, most of which carry little heat, the phonons' widths are on average 8.5% of their frequencies, and would be 4.2% without four-phonon scattering. Four-phonon collisions make 36% of the scattering of those that carry the heat.", "Half of the heat is carried by phonons below 65 cm⁻¹, and nine tenths below 291, in a spectrum that reaches 639 and whose widest gap runs from 399 to 435. Half is carried by free paths of over 2.6 nm, in modes that hold 2.5% of the heat capacity. Half is carried by phonons that are faster than 2.9 km/s, and half by those that live longer than 0.95 ps. These medians follow whichever modes still carry the heat, so more scattering can raise them. Those figures are of the mean over directions. In the worst one, half of the heat is carried by modes that hold 0.98% of the heat capacity, and the carriers' velocities have a median component that way of 1.8 km/s, and their lifetimes a median of 1.2 ps. In the best, those are 0.93%, 3.7 km/s and 0.82 ps.", "By frequency, in steps of 50 cm⁻¹ from zero, the shares of the heat are 37, 27, 10, 4, 6, 6 and 4%, with 5% above 350. By branch, counted from the lowest at each wavevector, the first 6 carry 20, 21, 12, 4, 3 and 3%, and the other 36 together 37%.", "These are the 8 modes with the largest shares of the heat on this mesh of 630 wavevectors, each with its number of equivalent wavevectors, its frequency, speed and lifetime, and their joint share: branch 2 at q = (0, 0, 1/7), ×2, 25 cm⁻¹, 7.5 km/s, 8.1 ps, 4.0%; branch 2 at q = (1/5, 0, −1/7), ×2, 38 cm⁻¹, 5.7 km/s, 8.0 ps, 2.5%; branch 1 at q = (0, 1/9, 1/7), ×4, 26 cm⁻¹, 6.9 km/s, 3.2 ps, 2.2%; branch 1 at q = (1/5, 1/9, −2/7), ×4, 28 cm⁻¹, 5.6 km/s, 5.4 ps, 2.1%; branch 1 at q = (0, 2/9, 1/7), ×4, 31 cm⁻¹, 6.1 km/s, 4.8 ps, 2.1%; branch 3 at q = (0, 0, 1/7), ×2, 38 cm⁻¹, 6.0 km/s, 4.4 ps, 1.4%; branch 2 at q = (0, 1/9, 1/7), ×4, 28 cm⁻¹, 3.2 km/s, 9.0 ps, 1.3%; branch 1 at q = (1/5, 0, −2/7), ×2, 26 cm⁻¹, 6.0 km/s, 4.9 ps, 1.2%. The modes nearest Γ also stand for the longer waves that the mesh misses, so their shares, and those of the lowest frequencies, depend on the mesh. The four-phonon rates are sampled at random, so the lifetime and share of a mode that is scattered mostly that way can be far off.", "It would be 76% higher without four-phonon scattering, the same with one isotope of each element, and 2% lower by relaxation times, which treat every collision as resisting the flow. The rise without four-phonon scattering is more than those collisions' share suggests, partly since it rests on modes with little other scattering, which are sampled coarsely. Tunnelling between modes gives 29% of it, or 0.52 W/(m K), which is left out of the shares of the heat above. Our own correction for the longest sound waves, which phono3py's mesh samples poorly, gives 6% of the conductivity. In grains of 100 nm, whose walls scatter every phonon, it is 1.66 W/(m K), or 93% as much. That includes 0.52 W/(m K) of tunnelling, which was calculated again with the walls' scattering added to the modes' widths. Of the heat in those grains, tunnelling aside, half is carried below 74 cm⁻¹ and nine tenths below 298, and the lowest three branches carry 48%. With tunnelling, the conductivity within such a grain is 2.14 W/(m K) along a, 1.16 along b and 1.58 along c. Tunnelling isn't calculated again for the mean values without four-phonon scattering and with one isotope of each element, but is held at 0.52 W/(m K).", "By the fitted force constants, the lowest optical mode at Γ is 41 cm⁻¹, with 99% of its kinetic energy on F (50% on F3 and 48% on F1); and the lowest mode of the waves that double the cell, at q = (1/2, 1/2, 0), is 17 cm⁻¹, with 100% of its kinetic energy on F (52% on F3 and 34% on F1). Under 40 cm⁻¹ the fit can be off by tens of cm⁻¹, and can hide a weak instability. A mode can be low because its atoms are heavy, so these shares needn't show which atom is held most loosely.", "At 300 K its phonons are strongly damped. Heat then also shifts their frequencies, which is left out, and can change the value by a third or more.", "In its harmonic spectrum, by frozen waves, a mode at Γ or on the zone's boundary is too soft, beside the calculation's noise, to be sure of its frequency or that it's real.", "The remaining notes are on the crystal's structure and ground state.", "The magnetic order is undecided, since the lowest states are too close to rank with confidence.", "The gap depends on the order: in r²SCAN+U and on the same k-points, another state, with opposed spins and no net moment, has a gap that is 0.44 eV wider."]}, "run_times": {"this_property": ["Drawing of randomly displaced supercells: 2 s on 4 vCPUs (AMD EPYC).", "r²SCAN+U single point, 102 runs (spin-polarised): from 12 s (56 atoms, 4 k-points) to 33 s (70 atoms, 9 k-points) on 16 vCPUs (AMD EPYC), summing to 36 min.", "r²SCAN+U single point, 2 runs (42 atoms, 4 k-points, spin-polarised): 26 to 27 s each on 4 vCPUs (AMD EPYC).", "PBEsol+U single point (14 atoms, 48 k-points, spin-polarised): 12 s on 4 vCPUs (AMD EPYC).", "PBEsol+U single point (14 atoms, 192 k-points, spin-polarised): 13 s on 16 vCPUs (AMD EPYC).", "PBEsol+U relaxation (14 atoms, 48 k-points, spin-polarised, 4 steps): 10 s on 16 vCPUs (AMD EPYC).", "PBEsol+U single point with band energies, 2 runs (14 atoms, 192 k-points, spin-polarised): 13 s (bands at 30 k-points) and 19 s (bands at 106 k-points) on 16 vCPUs (AMD EPYC).", "PBEsol+U DFPT permittivity and Born charges with their ground state (14 atoms, 48 k-points, further k-points of its own for the field's response, spin-polarised): 32 s on 16 vCPUs (AMD EPYC).", "phono3py and FourPhonon, phonon Boltzmann transport with three-phonon scattering and randomly sampled four-phonon processes, after a fit of force constants to given forces (14 atoms, 630 three-phonon q-points): 6.1 min on 16 vCPUs (Intel Xeon).", "Together these used 12 vCPU-hours."]}}